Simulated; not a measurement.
{"series": "Ions by the loss of Me from YMeₙ, in the gas", "what_changes": "the number of Me ligands, n", "about": "These values are gathered from the members' own records, and the series may have further members that aren't given here. A pair of members is compared in the methods that have both. The methods disagree on it if two put it in opposite orders, each by more than any stated margin, and it's otherwise too close to tell if one is within that margin. Signs are counted likewise. A percentage is null where the mean size is within the margin. Agreement between methods doesn't show that they're right.", "quantities": [{"quantity": "the threshold at 0 K of dissociative attachment, with the electron on what is lost, in eV", "methods_and_checks": ["A threshold is the least energy that an electron has to bring for the parts at rest, with no barrier or resonance calculated, and a negative one means that the step gives out energy. Single points in PySCF, in a triple-zeta basis with diffuse functions (quadruple zeta for CCSD(T)), on ωB97X-D3(BJ) structures, with a shared spin–orbit shift and, unless the value is vertical, zero-point energy. A member may never have been made. Each ion has the lowest form that any start reached. Other isomers weren't searched for, and may lie lower. Thresholds of attachment aren't checked against measurements."], "members": [{"member": "e⁻ + YMe → Y + CH3⁻", "note": "One determinant may give only part of the spin–orbit lowering of the free Y, so thresholds that produce it may be too high.", "ωB97M-V": 2.78, "PBE0-D3(BJ)": 2.83, "r²SCAN-D4": 2.61, "B2GP-PLYP-D3(BJ)": 2.9, "CCSD(T)": 2.82}, {"member": "e⁻ + YMe2 → YMe + CH3⁻", "ωB97M-V": 2.27, "PBE0-D3(BJ)": 2.61, "r²SCAN-D4": 2.76, "B2GP-PLYP-D3(BJ)": 2.37, "CCSD(T)": 2.19}, {"member": "e⁻ + YMe3 → YMe2 + CH3⁻", "ωB97M-V": 2.83, "PBE0-D3(BJ)": 2.76, "r²SCAN-D4": 2.7, "B2GP-PLYP-D3(BJ)": 2.75, "CCSD(T)": 2.76}], "agreement": {"margin": 0.05, "all methods": {"on_each_member's_sign": {"agree": 3, "disagree": 0}, "on_each_pair's_order": {"agree": 0, "disagree": 3}}, "PBE0-D3(BJ) against ωB97M-V": {"on_each_member's_sign": {"agree": 3, "disagree": 0}, "on_each_pair's_order": {"agree": 2, "disagree": 0, "too_close_to_tell": 1}, "mean_difference": 0.107, "mean_absolute_difference_as_percent_of_the_mean_size": 5.8, "mean_absolute_difference_in_changes_between_members_as_percent_of_their_mean_size": 73.2}, "r²SCAN-D4 against ωB97M-V": {"on_each_member's_sign": {"agree": 3, "disagree": 0}, "on_each_pair's_order": {"agree": 0, "disagree": 2, "too_close_to_tell": 1}, "mean_difference": 0.0633, "mean_absolute_difference_as_percent_of_the_mean_size": 10.0, "mean_absolute_difference_in_changes_between_members_as_percent_of_their_mean_size": 117.9}, "B2GP-PLYP-D3(BJ) against ωB97M-V": {"on_each_member's_sign": {"agree": 3, "disagree": 0}, "on_each_pair's_order": {"agree": 2, "disagree": 0, "too_close_to_tell": 1}, "mean_difference": 0.0467, "mean_absolute_difference_as_percent_of_the_mean_size": 3.8, "mean_absolute_difference_in_changes_between_members_as_percent_of_their_mean_size": 35.7}, "CCSD(T) against ωB97M-V": {"on_each_member's_sign": {"agree": 3, "disagree": 0}, "on_each_pair's_order": {"agree": 2, "disagree": 0, "too_close_to_tell": 1}, "mean_difference": -0.0367, "mean_absolute_difference_as_percent_of_the_mean_size": 2.4, "mean_absolute_difference_in_changes_between_members_as_percent_of_their_mean_size": 21.4}}}, {"quantity": "the threshold at 0 K of dissociative ionisation, in eV", "methods_and_checks": ["A threshold is the least energy that an electron has to bring for the parts at rest, with no barrier or resonance calculated, and a negative one means that the step gives out energy. Single points in PySCF, in a triple-zeta basis with diffuse functions (quadruple zeta for CCSD(T)), on ωB97X-D3(BJ) structures, with a shared spin–orbit shift and, unless the value is vertical, zero-point energy. A member may never have been made. Each ion has the lowest form that any start reached. Other isomers weren't searched for, and may lie lower. The check that follows covers only the members that are marked as within it. On 16 measured thresholds of dissociative ionisation (of halomethanes, three hydrides and three carbonyls), ωB97M-V is off by a mean of 0.25 eV (2.1%), which passes the limit of 3% that was set beforehand, as do its trends."], "members": [{"member": "e⁻ + YMe → Y⁺ + CH3 + 2 e⁻", "note": "The methods disagree on the spin of Y⁺: the triplet is lower in PBE0-D3(BJ) and r²SCAN-D4, by up to 0.10 eV. The relaxed Y⁺ is taken as the singlet in every method. In ωB97M-V, Y⁺ is a mixture of spins (⟨S²⟩ is 0.51, against 0.00 for a pure singlet), and no energy is corrected for that.", "ωB97M-V": 9.0, "PBE0-D3(BJ)": 9.01, "r²SCAN-D4": 8.64, "B2GP-PLYP-D3(BJ)": 8.97, "CCSD(T)": 8.99}, {"member": "e⁻ + YMe2 → YMe⁺ + CH3 + 2 e⁻", "ωB97M-V": 8.5, "PBE0-D3(BJ)": 8.49, "r²SCAN-D4": 8.43, "B2GP-PLYP-D3(BJ)": 8.4, "CCSD(T)": 8.46}, {"member": "e⁻ + YMe3 → YMe2⁺ + CH3 + 2 e⁻", "ωB97M-V": 8.56, "PBE0-D3(BJ)": 8.42, "r²SCAN-D4": 8.28, "B2GP-PLYP-D3(BJ)": 8.46, "CCSD(T)": 8.6}], "agreement": {"margin": 0.05, "all methods": {"on_each_member's_sign": {"agree": 3, "disagree": 0}, "on_each_pair's_order": {"agree": 2, "disagree": 1}}, "PBE0-D3(BJ) against ωB97M-V": {"on_each_member's_sign": {"agree": 3, "disagree": 0}, "on_each_pair's_order": {"agree": 2, "disagree": 1}, "mean_difference": -0.0467, "mean_absolute_difference_as_percent_of_the_mean_size": 0.6, "mean_absolute_difference_in_changes_between_members_as_percent_of_their_mean_size": 30.0}, "r²SCAN-D4 against ωB97M-V": {"on_each_member's_sign": {"agree": 3, "disagree": 0}, "on_each_pair's_order": {"agree": 2, "disagree": 1}, "mean_difference": -0.237, "mean_absolute_difference_as_percent_of_the_mean_size": 2.7, "mean_absolute_difference_in_changes_between_members_as_percent_of_their_mean_size": 58.0}, "B2GP-PLYP-D3(BJ) against ωB97M-V": {"on_each_member's_sign": {"agree": 3, "disagree": 0}, "on_each_pair's_order": {"agree": 3, "disagree": 0}, "mean_difference": -0.0767, "mean_absolute_difference_as_percent_of_the_mean_size": 0.9, "mean_absolute_difference_in_changes_between_members_as_percent_of_their_mean_size": 14.0}, "CCSD(T) against ωB97M-V": {"on_each_member's_sign": {"agree": 3, "disagree": 0}, "on_each_pair's_order": {"agree": 3, "disagree": 0}, "mean_difference": -0.00333, "mean_absolute_difference_as_percent_of_the_mean_size": 0.3, "mean_absolute_difference_in_changes_between_members_as_percent_of_their_mean_size": 16.0}}}]}